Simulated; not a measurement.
{"formula": "SrAuBi2", "space_group": "Cmcm", "property": "core-level shift in X-ray photoemission", "of": {"line": "Bi 4f", "reference": "bismuth, in space group 166"}, "method": {"name": "r²SCAN without spin–orbit coupling, with a core electron lifted to the Fermi level on one atom in a supercell of 48 atoms, and the valence electrons relaxed (ΔSCF). Our own script subtracts the reference crystal's result", "program": "VASP 6.6.1", "known_error": "In our tests on 43 lines of metals it missed the measured shifts by 0.3 eV on average, and Pd's and Pt's in intermetallics were about 0.6 too high."}, "notes": ["The sites of Bi are numbered as the structure lists them, and a value without a site is the mean over its atoms.", "A positive shift is a higher binding energy than the reference's. The initial-state part is from the level's depth in the ground state, and the screening part is positive where the hole is screened less well than in the reference. Satellites, vibrations and surfaces are left out.", "The level's depth is from the crystal's own cell, and the screening part from two runs of the supercell with the same settings, with the hole and without. There the hole's atom is a species of its own, and the others may have softer PAW files.", "The reference was calculated at its measured structure."], "caution": "Some of these results are doubtful; see the notes after them.", "values": {"binding_energy_from_the_fermi_level_eV": 156.78, "binding_energy_shift_eV": -0.22, "initial_state_part_eV": 0.04, "screening_part_eV": -0.26, "binding_energy_from_the_fermi_level_by_site_eV": {"Bi1": 156.77, "Bi2": 156.64, "Bi3": 156.85}, "binding_energy_shift_by_site_eV": {"Bi1": -0.23, "Bi2": -0.36, "Bi3": -0.15}, "initial_state_part_by_site_eV": {"Bi1": 0.13, "Bi2": -0.22, "Bi3": 0.12}, "screening_part_by_site_eV": {"Bi1": -0.36, "Bi2": -0.15, "Bi3": -0.26}, "counted_from": "the Fermi level", "reference_counted_from": "the Fermi level"}, "structure": {"cell": {"a": 4.674, "b": 18.858, "c": 10.957}, "sites": [["Sr", "4a", 0, 0, 0], ["Sr", "4c", 0, 0.1851, 0.25], ["Au", "8f", 0, 0.3606, 0.5435], ["Bi", "4c", 0, 0.384, 0.25], ["Bi", "4c", 0, 0.5483, 0.25], ["Bi", "8f", 0, 0.1984, 0.5813]], "relaxed_in": "r²SCAN+rVV10", "starting_structure": "a calculated one from the Alexandria database"}, "ground_state": {"method": "r²SCAN+rVV10", "program": "our DFT code", "energy_above_hull_meV_per_atom": 92, "magnetic_order": "none"}, "notes_on_the_results": {"notes": ["In the supercell of the reference, bismuth, the hole raises the Fermi level by 0.3 eV, so these energies may all be too low by up to that much."]}, "run_times": {"this_property": ["VASP, r²SCAN ground state with its core levels, 2 runs: 60 s (2 atoms, 15×15×15 k-mesh) and 19 min (16 atoms, 270 k-points) on 16 vCPUs (AMD EPYC).", "VASP, r²SCAN ΔSCF core-level binding energy from a ground state and a core-hole run, 4 runs (3×3×3 k-mesh): from 3.5 min (32 atoms) to 12 min (48 atoms) on 16 vCPUs, summing to 34 min.", "Together these used 14 vCPU-hours.", "Its runs, timed or not, include those on its reference."]}}